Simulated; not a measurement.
{"material": "amorphous SiO₂/largely crystalline HfO₂ with an oxide layer of Sn", "family": "dipole layers between amorphous silica and largely crystalline hafnia", "design": {"dopant": "Sn", "codopant": null, "share": 50}, "added_cations_1e14_per_cm2": {"Sn": 7.26}, "method": "Learned potentials made this structure. NEP89 quenched the two films, and PET-MAD relaxed them, and then, with every mass set to 25 u, melted the middle of the stack at 5000 K, held it at 3200 K for 4.5 ps, cooled it to 1400 K in 9 ps and then to 100 K, and relaxed it. r²SCAN at 500 eV (PAW, Γ point, dipole correction) then relaxed it for up to 12 steps, towards 0.12 eV/Å. Atoms tagged 0 stayed where the potentials put them, and those tagged 2 moved as one body. The undoped stacks' and crystalline oxides' values were calculated beforehand in the DFT code, with the same PAW files. A threshold shift is the vacuum step of a blank, which is the same stack with a layer of HfO₂, less this stack's.", "check_against_measurements": "This method missed its check: for six elements, differences between mean shifts were 0.32 V off, where 0.25 was allowed and predicting no change gives 0.44. That supports a large change's direction, and not its size. The other quantities are unchecked. No measured shift was compared for Sn.", "limits": "There is no silicon channel, gate metal or fixed charge, and the layer was put at the interface by hand. The potentials have no explicit long-range electrostatics. PET-MAD's energies favour large dipoles more than r²SCAN's do, so it probably exaggerates differences between layers. The slab's free faces can set its gap. The melt's height is fixed by an assumed volume for each oxide, which the added thickness mostly repeats.", "note": "This is one small glass. Its step scatters from glass to glass by 0.6 to 1.2 V, depending on the layer, so only the mean of many is a prediction. A state's shares are as the DFT code divides it among the atoms, and another division would give other shares.", "zero_of_the_shifts": "The blank only adds HfO₂ to HfO₂, which should shift nothing, yet its vacuum step lies 0.26 ± 0.05 V from that of the stack with no layer, for an unknown cause. So the zero of these shifts is unsure by about that much, and those from the blank were mostly more negative than the measured ones. This layer's mean shift is negative from the blank and positive from the stack with no layer, so the calculation doesn't show which way it moves a threshold.", "threshold_shift_of_all_cells_V": {"mean": -0.005, "standard_error": 0.066, "cells": 121, "mean_from_the_stack_with_no_layer": 0.246}, "r2SCAN": {"vacuum_step_hafnia_less_silica_eV": -3.002, "slab_gap_eV": 2.861, "highest_filled_state_shares": {"Si": 0.03, "O": 0.96, "Hf": 0.0, "Sn": 0.01}, "lowest_empty_state_shares": {"Si": 0.03, "O": 0.58, "Hf": 0.09, "Sn": 0.3}, "threshold_shift_V": 1.207, "largest_force_left_eV_per_angstrom": 0.118, "dopants": {"Sn": {"effective_coordination_number": 4.7, "oxygen_bond_angstrom": 2.01, "share_of_its_oxygens_on_Si": 0.32, "share_of_its_oxygens_on_Hf": 0.61}}, "Si_O_Si_bridges": 42, "oxygens_on_one_Si": 12, "O_O_bonds": 0}, "structure_from_the_learned_potentials": {"cell_angstrom": [10.5, 10.5, 29.0], "elements": "Si O O Si O O Si O O O O O O O O O O O Si Si O Si O O O O Si Si O O Si O O Si Si O Si O Si Si O O O O Si Si O O O O O O O Si Si O O O Si Si Si O O Si O O O Si O O O Si O O O O Hf O O O O Hf O O O O Hf O O O O O O Hf O Hf O O Hf O O O O Hf Hf Hf Hf Hf O Hf Hf Hf Hf O Hf Hf Hf O Hf O O O O Hf O Hf O O O O O O O O O O Hf O O Hf O Hf O O O Sn O O Sn Sn O O O O Sn Sn O Sn Sn O O O O Sn O O O O", "tags": "001001101000110110010000100110111011001001111000011011011100100101110101111211211112112222121222212212221121211121221122111221112212122211222112111111111111111111111111", "positions_angstrom": [[9.808, 4.388, 5.948], [6.827, 3.411, 7.741], [2.581, 6.106, 13.039], [0.954, 9.727, 6.395], [6.502, 7.398, 5.399], [5.078, 6.858, 9.764], [2.931, 4.496, 9.158], [2.878, 5.903, 8.303], [8.8, 8.127, 9.582], [0.759, 0.532, 5.409], [5.803, 4.938, 5.951], [9.678, 7.114, 7.403], [7.646, 3.149, 19.268], [6.246, 3.364, 12.567], [9.866, 4.404, 7.562], [3.159, 8.411, 9.142], [0.607, 3.625, 14.141], [4.779, 7.23, 7.236], [6.358, 0.833, 6.383], [9.931, 8.692, 10.717], [8.28, 4.0, 5.553], [10.03, 7.358, 5.84], [0.396, 3.266, 5.455], [7.738, 0.859, 7.282], [6.299, 4.63, 9.982], [0.888, 8.255, 5.714], [6.811, 3.658, 6.145], [9.128, 6.037, 11.288], [2.925, 9.732, 11.512], [4.859, 0.7, 7.099], [10.301, 4.209, 9.077], [6.791, 1.652, 14.858], [8.06, 1.772, 11.607], [3.263, 0.778, 7.533], [5.829, 3.432, 9.049], [3.17, 4.768, 10.732], [3.914, 7.117, 8.579], [10.159, 9.804, 7.417], [6.462, 2.041, 11.637], [6.037, 6.415, 6.594], [4.265, 3.652, 8.56], [1.008, 4.954, 18.373], [5.949, 2.167, 10.073], [1.417, 3.901, 9.071], [5.989, 5.973, 10.799], [0.844, 1.93, 6.26], [7.196, 6.24, 7.753], [6.655, 10.052, 5.402], [10.175, 5.834, 5.273], [5.784, 0.765, 12.341], [10.063, 7.32, 11.607], [2.39, 1.992, 6.823], [9.414, 4.928, 12.432], [2.658, 9.839, 13.13], [7.415, 8.677, 5.796], [9.517, 9.758, 11.883], [0.844, 9.211, 10.02], [2.953, 0.521, 9.162], [9.21, 0.554, 7.929], [8.287, 7.394, 8.171], [3.578, 5.098, 12.268], [6.299, 2.237, 5.538], [8.869, 8.301, 5.152], [2.445, 9.628, 9.957], [10.222, 1.77, 7.459], [0.122, 1.723, 11.557], [7.199, 8.996, 13.869], [9.325, 1.733, 10.613], [7.6, 8.695, 7.438], [9.115, 0.517, 9.53], [2.43, 9.941, 7.063], [9.87, 4.673, 13.975], [4.214, 10.451, 18.196], [6.32, 9.728, 16.322], [6.427, 6.868, 15.91], [6.261, 8.933, 23.837], [6.352, 4.255, 18.266], [4.475, 5.425, 17.929], [2.762, 8.936, 23.839], [2.454, 2.439, 19.384], [6.122, 8.013, 19.958], [5.909, 10.428, 14.098], [5.071, 5.778, 12.143], [4.507, 6.53, 21.834], [10.33, 6.118, 14.626], [4.967, 4.756, 15.155], [4.505, 2.532, 23.411], [9.759, 6.494, 23.796], [1.009, 9.255, 22.026], [2.759, 3.681, 23.848], [8.072, 5.545, 18.222], [6.256, 1.24, 23.782], [0.956, 7.777, 17.903], [2.759, 10.37, 22.305], [1.001, 1.285, 21.826], [6.261, 10.371, 22.309], [4.505, 1.28, 21.825], [2.548, 5.601, 15.7], [9.76, 10.374, 22.312], [9.761, 8.938, 23.843], [9.734, 5.363, 20.224], [4.51, 9.253, 22.02], [8.009, 1.284, 21.829], [4.511, 7.786, 23.415], [2.686, 8.892, 17.836], [1.009, 1.074, 19.698], [1.006, 2.532, 23.416], [4.508, 6.501, 16.154], [6.254, 3.681, 23.838], [1.018, 6.603, 19.636], [7.946, 6.915, 19.722], [2.848, 4.015, 18.24], [8.012, 7.787, 23.416], [4.655, 7.911, 17.88], [6.257, 5.121, 22.314], [2.758, 5.122, 22.321], [4.511, 6.735, 19.721], [9.871, 3.083, 16.987], [1.01, 7.789, 23.421], [9.757, 1.242, 23.786], [6.959, 3.4, 16.602], [2.726, 0.092, 20.285], [10.048, 2.474, 19.739], [9.759, 5.124, 22.322], [8.012, 6.533, 21.833], [9.856, 9.111, 18.092], [9.704, 10.441, 20.114], [6.305, 0.407, 19.873], [8.01, 4.007, 22.028], [8.013, 9.255, 22.023], [2.872, 5.346, 20.128], [2.759, 6.494, 23.792], [9.511, 8.608, 16.195], [2.755, 1.239, 23.776], [1.008, 4.008, 22.034], [6.262, 6.491, 23.786], [6.049, 9.398, 18.293], [2.763, 3.037, 16.542], [4.504, 4.004, 22.023], [8.007, 2.535, 23.415], [9.756, 3.684, 23.848], [4.284, 1.305, 19.673], [6.188, 5.434, 20.105], [1.005, 6.535, 21.838], [1.111, 10.333, 18.081], [7.679, 8.349, 15.651], [2.954, 7.997, 16.004], [1.528, 8.722, 13.592], [8.248, 1.327, 19.669], [2.475, 3.809, 14.77], [9.741, 5.507, 9.87], [3.494, 3.679, 13.109], [4.808, 3.026, 18.81], [1.842, 0.697, 13.513], [8.507, 1.986, 16.074], [10.402, 0.553, 13.123], [9.485, 0.796, 14.82], [9.588, 4.117, 18.619], [1.611, 7.025, 14.544], [2.764, 7.863, 19.618], [9.8, 7.811, 19.743], [9.405, 3.045, 9.706], [7.512, 6.4, 11.242], [6.488, 3.675, 14.506], [8.531, 3.931, 14.624], [7.866, 8.432, 18.242], [4.045, 9.755, 13.957], [8.456, 0.621, 17.751]]}, "structure_after_r2SCAN": {"cell_angstrom": [10.5, 10.5, 29.0], "elements": "Si O O Si O O Si O O O O O O O O O O O Si Si O Si O O O O Si Si O O Si O O Si Si O Si O Si Si O O O O Si Si O O O O O O O Si Si O O O Si Si Si O O Si O O O Si O O O Si O O O O Hf O O O O Hf O O O O Hf O O O O O O Hf O Hf O O Hf O O O O Hf Hf Hf Hf Hf O Hf Hf Hf Hf O Hf Hf Hf O Hf O O O O Hf O Hf O O O O O O O O O O Hf O O Hf O Hf O O O Sn O O Sn Sn O O O O Sn Sn O Sn Sn O O O O Sn O O O O", "tags": "001001101000110110010000100110111011001001111000011011011100100101110101111211211112112222121222212212221121211121221122111221112212122211222112111111111111111111111111", "positions_angstrom": [[9.808, 4.388, 5.948], [6.827, 3.411, 7.741], [2.908, 6.31, 13.007], [0.954, 9.727, 6.395], [6.502, 7.398, 5.399], [5.069, 6.743, 9.765], [2.937, 4.496, 9.117], [2.878, 5.903, 8.303], [8.778, 8.065, 9.591], [0.759, 0.532, 5.409], [5.803, 4.938, 5.951], [9.678, 7.114, 7.403], [7.368, 2.474, 18.796], [5.766, 2.763, 12.412], [9.866, 4.404, 7.562], [3.202, 8.418, 9.159], [0.219, 3.245, 13.941], [4.779, 7.23, 7.236], [6.358, 0.833, 6.383], [9.936, 8.566, 10.669], [8.28, 4.0, 5.553], [10.03, 7.358, 5.84], [0.396, 3.266, 5.455], [7.738, 0.859, 7.282], [6.313, 4.445, 10.04], [0.888, 8.255, 5.714], [6.811, 3.658, 6.145], [9.126, 5.943, 11.152], [2.854, 9.75, 11.476], [4.859, 0.7, 7.099], [10.35, 4.165, 9.042], [6.896, 1.062, 14.308], [7.979, 1.801, 11.512], [3.263, 0.778, 7.533], [5.815, 3.344, 9.006], [3.128, 4.903, 10.662], [3.914, 7.117, 8.579], [10.159, 9.804, 7.417], [6.369, 1.661, 11.367], [6.037, 6.415, 6.594], [4.265, 3.652, 8.56], [0.757, 4.279, 17.907], [5.902, 1.946, 9.828], [1.457, 3.848, 9.026], [6.006, 5.842, 10.758], [0.844, 1.93, 6.26], [7.196, 6.24, 7.753], [6.655, 10.052, 5.402], [10.175, 5.834, 5.273], [5.918, 0.178, 11.813], [10.098, 7.186, 11.57], [2.39, 1.992, 6.823], [9.381, 4.7, 12.142], [2.64, 9.77, 13.085], [7.415, 8.677, 5.796], [9.426, 9.596, 11.808], [0.835, 9.134, 9.991], [2.922, 0.524, 9.158], [9.21, 0.554, 7.929], [8.287, 7.394, 8.171], [3.58, 5.07, 12.19], [6.299, 2.237, 5.538], [8.869, 8.301, 5.152], [2.418, 9.619, 9.914], [10.222, 1.77, 7.459], [0.076, 1.529, 11.61], [7.115, 8.326, 13.377], [9.318, 1.688, 10.624], [7.6, 8.695, 7.438], [9.094, 0.501, 9.523], [2.43, 9.941, 7.063], [9.636, 4.435, 13.711], [4.054, 9.838, 17.691], [6.282, 9.147, 15.845], [6.154, 6.31, 15.442], [6.03, 8.206, 23.34], [6.077, 3.592, 17.742], [4.237, 4.82, 17.525], [2.531, 8.208, 23.341], [2.237, 1.77, 18.945], [5.926, 7.337, 19.498], [5.974, 9.884, 13.588], [5.164, 5.526, 12.138], [4.276, 5.803, 21.337], [10.216, 5.863, 14.309], [4.86, 4.056, 15.063], [4.274, 1.805, 22.913], [9.528, 5.767, 23.298], [0.778, 8.527, 21.528], [2.528, 2.954, 23.351], [7.825, 4.851, 17.709], [6.026, 0.512, 23.284], [0.761, 7.147, 17.494], [2.528, 9.642, 21.808], [0.77, 0.557, 21.328], [6.03, 9.643, 21.811], [4.274, 0.552, 21.328], [2.316, 5.074, 15.301], [9.529, 9.647, 21.814], [9.53, 8.21, 23.346], [9.48, 4.664, 19.738], [4.279, 8.525, 21.522], [7.778, 0.556, 21.332], [4.28, 7.059, 22.918], [2.48, 8.336, 17.519], [0.779, 0.432, 19.219], [0.776, 1.805, 22.918], [4.242, 5.894, 15.706], [6.023, 2.954, 23.341], [0.793, 5.919, 19.157], [7.709, 6.203, 19.232], [2.635, 3.382, 17.826], [7.781, 7.059, 22.919], [4.443, 7.302, 17.44], [6.026, 4.394, 21.817], [2.527, 4.394, 21.824], [4.312, 6.089, 19.249], [9.638, 2.368, 16.556], [0.779, 7.061, 22.923], [9.526, 0.514, 23.289], [6.814, 2.579, 16.215], [2.498, -0.634, 19.75], [9.788, 1.808, 19.285], [9.528, 4.397, 21.824], [7.781, 5.805, 21.336], [9.636, 8.429, 17.67], [9.477, 9.764, 19.65], [6.082, -0.286, 19.418], [7.779, 3.279, 21.531], [7.782, 8.528, 21.526], [2.627, 4.649, 19.663], [2.528, 5.766, 23.294], [9.324, 7.995, 15.769], [2.524, 0.512, 23.279], [0.777, 3.28, 21.536], [6.031, 5.763, 23.289], [5.888, 8.747, 17.776], [2.489, 2.414, 16.142], [4.274, 3.276, 21.526], [7.776, 1.808, 22.918], [9.526, 2.956, 23.35], [4.066, 0.636, 19.182], [5.97, 4.735, 19.613], [0.774, 5.808, 21.34], [0.852, 9.708, 17.62], [7.527, 7.651, 15.154], [2.723, 7.544, 15.664], [1.383, 8.727, 13.488], [8.002, 0.68, 19.252], [2.115, 3.231, 14.428], [9.788, 5.513, 9.743], [3.155, 3.644, 12.848], [4.571, 2.36, 18.323], [1.901, 0.681, 13.541], [8.296, 1.151, 15.804], [10.48, 0.199, 13.048], [9.538, 0.117, 14.719], [9.33, 3.444, 18.133], [1.445, 6.812, 14.255], [2.553, 7.167, 19.21], [9.562, 7.105, 19.295], [9.527, 3.012, 9.765], [7.523, 6.32, 11.136], [6.403, 3.157, 14.218], [8.197, 4.016, 14.339], [7.652, 7.691, 17.756], [4.037, 9.541, 13.827], [8.182, -0.138, 17.404]]}, "run_times": ["melt and quench of 2 cells with the learned potential PET-MAD, 64 runs (168 atoms): 2,210 to 6,397 s each on 4 vCPUs (AMD EPYC, Intel Xeon).", "r²SCAN relaxation, 126 runs (168 atoms): 108 to 1,826 s each on 16 vCPUs (AMD EPYC, Intel Xeon).", "HSE06 single point, 4 runs (168 atoms): 455 to 894 s each on 16 vCPUs (AMD EPYC, Intel Xeon)."]}